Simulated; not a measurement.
{"formula": "Na4SrSb2", "space_group": "R-3m", "property": "electric field gradients and quadrupole couplings", "method": {"name": "r²SCAN+rVV10", "program": "dft", "known_error": "In our tests on 74 crystals, 83 quadrupole couplings of various elements lay typically 10% from the measured ones, and within 25% four times in five, though small ones can be far off."}, "notes": ["The gradients are for atoms at rest. Vzz is the tensor's principal value of largest size. A coupling is the size of eQVzz/h, for the isotope's tabulated quadrupole moment Q (Stone, IAEA, INDC(NDS)-0833, 2021). A site's number counts its element's sites in the structure's order.", "Spin–orbit coupling is left out, which can move the gradients at and beside Sb. In our tests it moved some heavy elements' by next to nothing, and Bi's in Bi₂Se₃ by over half.", "The remaining notes are on the crystal's structure and ground state.", "The gap in r²SCAN+rVV10 is typically 20 to 30% too narrow, by our tests.", "With spin–orbit coupling a gap in r²SCAN+rVV10 is usually too narrow, so it needn't be nearer the real one than the gap without."], "values": {"sites": {"Na1": {"Vzz_1e21_V_per_m2": -0.68, "asymmetry": 0.0, "isotope": "23Na", "quadrupole_coupling_size_MHz": 1.72, "highest_NQR_line_MHz": 0.861}, "Na2": {"Vzz_1e21_V_per_m2": 1.69, "asymmetry": 0.0, "isotope": "23Na", "quadrupole_coupling_size_MHz": 4.25, "highest_NQR_line_MHz": 2.12}, "Sr": {"Vzz_1e21_V_per_m2": 0.97, "asymmetry": 0.0, "isotope": "87Sr", "quadrupole_coupling_size_MHz": 7.16, "highest_NQR_line_MHz": 1.19}, "Sb": {"Vzz_1e21_V_per_m2": 2.05, "asymmetry": 0.0, "Vzz_axis": "along c (towards a neighbouring Na)", "isotope": "121Sb", "quadrupole_coupling_size_MHz": 27.0, "highest_NQR_line_MHz": 8.09}}}, "structure": {"cell": {"a": 5.233, "c": 26.063}, "sites": [["Na", "6c", 0, 0, 0.1372], ["Na", "6c", 0, 0, 0.4066], ["Sr", "3a", 0, 0, 0], ["Sb", "6c", 0, 0, 0.2587]], "relaxed_in": "r²SCAN+rVV10", "starting_structure": "a calculated one from the Alexandria database"}, "ground_state": {"method": "r²SCAN+rVV10", "program": "dft", "energy_above_hull_meV_per_atom": 29, "magnetic_order": "none"}, "notes_on_the_results": {"notes": ["By Löwdin's projections, Sb's p orbital along the axis of Vzz holds 1.52 electrons, and the two across it 1.51 each on average. These counts move charge from anions to cations, so they compare only between sites with like neighbours, and to about 0.03 electron. In our tests an imbalance of under 0.2 electron followed the gradient poorly."]}, "run_times": {"this_property": ["r²SCAN+rVV10 single point with electric field gradients (7 atoms, 196 k-points): 18 s on 4 vCPUs (Intel Xeon).", "r²SCAN+rVV10 single point (7 atoms, 196 k-points): 17 s on 4 vCPUs (Intel Xeon).", "Together these used 2.3 vCPU-minutes."]}}